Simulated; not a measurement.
{"formula": "CsRbAuSb", "space_group": "P2_1/m", "property": "lattice thermal conductivity", "of": {"temperature_K": 600}, "method": {"name": "the phonons' Boltzmann equation with three-phonon, four-phonon and isotope scattering, and wave-like tunnelling between branches, on forces from r²SCAN+rVV10", "program": "The DFT code, phono3py 4.13 and FourPhonon 1.3, with our own scripts for the force constants", "known_error": "In our tests near 300 K, some in PBEsol, crystals that were too anharmonic for this method or had imaginary modes came out at 0.3 to 4 times the measured value."}, "notes": ["Cs and Rb are ordered here on sites with like surroundings, over which a real sample may mix them at random. The conductivity is the ordered model's. Scattering by disorder is left out, so the disordered alloy's may be several times lower, above all where it mixes unlike masses.", "Wavevectors q are in the reciprocal axes of the conventional cell.", "The values leave out spin–orbit coupling.", "The remaining notes are on the crystal's structure and ground state.", "Without spin–orbit coupling, a narrow gap in r²SCAN+rVV10 of a compound of Sb, Te, Hg or Tl can be too wide as well as too narrow."], "caution": "Some of these results are doubtful; see the notes after them.", "values": {"conductivity_W_per_m_K": null}, "structure": {"cell": {"a": 6.425, "b": 6.957, "c": 7.38, "beta": 110.24}, "sites": [["Cs", "2e", 0.4629, 0.25, 0.8553], ["Rb", "2e", 0.8152, 0.25, 0.5404], ["Au", "2a", 0, 0, 0], ["Sb", "2e", 0.2109, 0.25, 0.2726]], "relaxed_in": "r²SCAN+rVV10", "starting_structure": "a calculated one from the Open Quantum Materials Database"}, "ground_state": {"method": "r²SCAN+rVV10", "program": "dft", "energy_above_hull_meV_per_atom": 0, "magnetic_order": "none"}, "notes_on_the_results": {"notes": ["The conductivity isn't settled, since in displacements as large as thermal motion's at 600 K the cubic forces are 41.1% of the harmonic ones, and we trust force constants of the lattice at rest only up to 30%. The fitted force constants give no imaginary phonon.", "Its phonons' widths are on average 12.1% of their frequencies, where we trust this perturbation theory only up to 8%. Without four-phonon scattering, whose calculated rates are unsure once they are so high, the mean width would be 7.7%. The solution itself came to 0.26 W/(m K), as a mean over directions. That and the figures below may be far off, and count as no values. In our tests, crystals that were too anharmonic mostly came out at 0.4 to 0.9 times their measured conductivities, but CuI at 4 times. The force constants were fitted to the forces in 178 randomly displaced supercells, with Born charges found by perturbation theory with r²SCAN.", "By direction, the solution came to 0.27 W/(m K) along a, 0.24 along b and 0.29 along c, and its principal values are 0.24, 0.26 and 0.30. The lowest lies along b.", "The heat capacity is 1.07 MJ/(m³ K). In displacements as large as classical thermal motion's, the cubic forces are 41% of the harmonic ones. The strongest bonds set that figure, which says little of a loosely held atom. Over all the modes, most of which carry little heat, the phonons' widths are on average 12.1% of their frequencies, and would be 7.7% without four-phonon scattering. Four-phonon collisions make 22% of the scattering of those that carry the heat.", "Half of the heat is carried by phonons below 19 cm⁻¹, and nine tenths below 58, in a spectrum that reaches 185 and whose widest gap runs from 103 to 129. Half is carried by free paths of over 4.8 nm, in modes that hold 1.1% of the heat capacity. Half is carried by phonons that are faster than 1.3 km/s, and half by those that live longer than 3.5 ps. These medians follow whichever modes still carry the heat, so more scattering can raise them.", "By frequency, in steps of 10 cm⁻¹ from zero, the shares of the heat are 21, 32, 23, 7, 4, 3, 4 and 2%, with 4% above 80. By branch, counted from the lowest at each wavevector, the first 6 carry 25, 32, 21, 2, 2 and 1%, and the other 18 together 16%.", "These are the 8 modes with the largest shares of the heat on this mesh of 1,331 wavevectors, each with its number of equivalent wavevectors, its frequency, speed and lifetime, and their joint share: branch 2 at q = (0, 1/11, 0), ×2, 7 cm⁻¹, 1.6 km/s, 45 ps, 2.4%; branch 2 at q = (0, 0, 1/11), ×2, 7 cm⁻¹, 1.5 km/s, 48 ps, 2.3%; branch 2 at q = (0, 1/11, 1/11), ×4, 7 cm⁻¹, 1.6 km/s, 17 ps, 1.7%; branch 3 at q = (1/11, 1/11, 0), ×4, 15 cm⁻¹, 2.3 km/s, 8.1 ps, 1.6%; branch 3 at q = (0, 1/11, 1/11), ×4, 15 cm⁻¹, 2.3 km/s, 8.1 ps, 1.6%; branch 1 at q = (0, 0, 1/11), ×2, 5 cm⁻¹, 1.7 km/s, 26 ps, 1.6%; branch 2 at q = (1/11, 1/11, 0), ×4, 9 cm⁻¹, 1.8 km/s, 12 ps, 1.5%; branch 3 at q = (1/11, 0, 0), ×2, 11 cm⁻¹, 2.2 km/s, 13 ps, 1.4%. The modes nearest Γ also stand for the longer waves that the mesh misses, so their shares, and those of the lowest frequencies, depend on the mesh. The four-phonon rates are sampled at random, so the lifetime and share of a mode that is scattered mostly that way can be far off.", "It would be 20% higher without four-phonon scattering, the same with one isotope of each element, and the same by relaxation times. Tunnelling between modes gives 37% of it, or 0.10 W/(m K), which is left out of the shares of the heat above. Our own correction for the longest sound waves, which phono3py's mesh samples poorly, gives 7% of the conductivity. In grains of 100 nm, whose walls scatter every phonon, it is 0.25 W/(m K), or 96% as much. That includes 0.10 W/(m K) of tunnelling, which was calculated again with the walls' scattering added to the modes' widths. Of the heat in those grains, tunnelling aside, half is carried below 20 cm⁻¹ and nine tenths below 62, and the lowest three branches carry 75%. With tunnelling, the conductivity within such a grain is 0.26 W/(m K) along a, 0.22 along b and 0.27 along c. Tunnelling isn't calculated again for the mean values without four-phonon scattering and with one isotope of each element, but is held at 0.10 W/(m K).", "By the fitted force constants, the lowest optical mode at Γ is 30 cm⁻¹, moving the atoms mostly along b, with 60% of its kinetic energy on Cs, 22% on Au and 11% on Sb; and the lowest mode of the waves that double the cell, at q = (0, 1/2, 0), is 19 cm⁻¹, moving the atoms mostly along a, with 30% of its kinetic energy on Sb, 28% on Au, 25% on Cs and 17% on Rb. Under 40 cm⁻¹ the fit can be off by tens of cm⁻¹, and can hide a weak instability. A mode can be low because its atoms are heavy, so these shares needn't show which atom is held most loosely.", "At 600 K its phonons are strongly damped. Heat then also shifts their frequencies, which is left out, and can change the value by a third or more.", "A separate calculation of its harmonic spectrum, by frozen waves, found no imaginary mode at its own wavevectors."]}, "run_times": {"this_property": ["Drawing of randomly displaced supercells: 1 s on 4 vCPUs (AMD EPYC).", "r²SCAN+rVV10 single point, 146 runs: from 5 s (32 atoms, 6 k-points) to 74 s (40 atoms, 4 k-points) on 16 vCPUs, summing to 47 min.", "r²SCAN+rVV10 single point, 36 runs: from 13 s (24 atoms, 6 k-points) to 33 s (24 atoms, 2×2×2 k-mesh) on 4 vCPUs (Intel Xeon), summing to 16 min.", "r²SCAN DFPT permittivity and Born charges with their ground state (8 atoms, 72 k-points, further k-points of its own for the field's response): 51 s on 16 vCPUs (Intel Xeon).", "phono3py and FourPhonon, phonon Boltzmann transport with three-phonon scattering and randomly sampled four-phonon processes, after a fit of force constants to given forces (8 atoms, 1,331 three-phonon q-points): 5.0 min on 16 vCPUs (AMD EPYC).", "Together these used 15 vCPU-hours."]}}